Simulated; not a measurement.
{"formula": "MnNiAs", "space_group": "P-62m", "property": "magnetocrystalline anisotropy and orbital moments", "method": {"name": "r²SCAN with spin–orbit coupling, in the projected form, by second variation, summed by tetrahedra, without the spins' canting", "program": "dft", "known_error": "On 20 ferromagnetic metals in our tests, given their measured structures and orders, it had the measured easy direction for 16 and the anisotropy constant within a factor of two for 10, but another order can reverse its sign. r²SCAN has no unique form for spins that can tilt. On 60 random magnets with small cells, in the DFT code but with smearing, older PAW data and coarser k-meshes, the spin–orbit part in its multicollinear form, which we trust less, differed from the projected form's by a median of 21%, and had the other sign for 6."}, "notes": ["These values belong to the calculated collinear order, which may well not be the real one, and another order would have others.", "The anisotropy is for 0 K, and includes the dipolar energy. We haven't tested the orbital moments against measurements.", "An element's sites are numbered as they come in the structure.", "The remaining notes are on the crystal's structure and ground state.", "A real form can lie above another if it is made at high pressure or temperature. DFT can also misrank two forms, as r²SCAN puts rutile above anatase, and hcp Co above bcc.", "r²SCAN can give a metal moments that are too large, or that the real one lacks, and can choose the wrong order.", "r²SCAN's large moments on Mn made several metals' volumes over 5% too large in our tests."], "caution": "Some of these results are doubtful; see the notes after them.", "structure": {"cell": {"a": 6.156, "c": 3.751}, "sites": [["Mn", "3f", 0.4139, 0, 0], ["Ni", "3g", 0.7525, 0, 0.5], ["As", "1a", 0, 0, 0], ["As", "2d", "1/3", "2/3", 0.5]], "relaxed_in": "r²SCAN", "starting_structure": "a calculated one from the Materials Project"}, "values": {"anisotropy_constant_MJ_per_m3": 0.27, "anisotropy_energy_meV_per_magnetic_atom": 0.069, "easy_axis": "c", "hard_axis": "[120]", "direction_is_clear_of_the_k_point_error": true, "orbital_moments_μB": {"spins along c": {"Mn": 0.012, "Ni": 0.022}, "spins along a": {"Mn": 0.012, "Ni": 0.012}}}, "ground_state": {"method": "r²SCAN", "program": "dft", "energy_above_hull_meV_per_atom": 18, "magnetic_order": "antiferromagnetic", "kind_of_order_is_decided_in_this_method": false}, "notes_on_the_results": {"notes": ["In the calculated order, spins are opposed in 2/3 of the Mn–Mn pairs at 3.21 Å and in none at 3.75 Å. The real crystal's pattern can be another.", "Spin–orbit coupling is added to the collinear state by second variation. In r²SCAN the spin moments within atomic spheres are Mn ±3.79; Ni ±0.23 and ±0.14; As1 ±0.10 μB.", "The easiest direction is c. Spins along a cost 0.069 meV per magnetic atom more, and along [120], the hardest, 0.118. The barrier between the first two is K = 0.268 MJ/m³, to within about 0.017 from the k-points and how they are summed. The order has less symmetry than the crystal, and this is for the domain whose spins are reversed by the shortest step along [110] and kept by that along a.", "In meV per magnetic atom, the energy along a less that along c is made of +0.016 from spin–orbit coupling in second variation with smearing, +0.005 from removing the smearing and +0.048 from the dipolar fields between the atoms (without a sample's shape). Half the change in each element's spin–orbit energy is Mn +0.020, Ni +0.053, As −0.059. That splits what two elements cause together equally between them, and would add up to the first part if second order were exact.", "Orbital moments are means over a site's atoms, projected on orthogonalised (Löwdin) atomic orbitals, in second variation, and positive where parallel to the atom's spin.", "The elements' parts nearly cancel, so second variation may be far off a self-consistent result.", "The dipolar part is summed over the spin density of the run without spin–orbit coupling. It leaves out each atom's field on itself, taking an atom to be all the points that lie nearest to it. With touching spheres as the atoms, it would be +0.046 meV per magnetic atom, in place of +0.048.", "In its projected form, r²SCAN sees the spin density only along the direction that is being tested, so a tilt of the spins away from that direction has no exchange field. Symmetry lets the spins cant when they lie along some of these directions. The projected form leaves out the energy of that canting, which can exceed the whole anisotropy, and reverse its sign.", "The finest k-mesh has 1,296 points. The directions' energies are summed on it by tetrahedra, which have no smearing but converge more slowly with the k-mesh. The density, the spin and orbital moments and the elements' shares have a Gaussian smearing of 0.1 eV. The PAW data and the cutoff, of 528 eV, are the defaults of the DFT code.", "The remaining notes are on the crystal's structure and ground state.", "The crystal lies 18 meV per atom above another structure of this formula, one built by analogy with a form of MnNiSb, in space group F-43m.", "A non-collinear magnetic order, of which none was calculated, is likely to be lower.", "In its magnetic order, a distortion shifts atoms by up to 0.01 Å, which is averaged out in the structure that is given."]}, "run_times": {"this_property": ["r²SCAN single point (18 atoms, 162 k-points, spin-polarised): 24 s on 8 vCPUs (Intel Xeon).", "NumPy and SciPy, dipolar sum over the spin density: 5 s on 8 vCPUs (Intel Xeon).", "r²SCAN single point with force-theorem magnetic anisotropy, continued from the converged state (18 atoms, 162 k-points, 1,296-point k-mesh for the non-self-consistent bands, spin-polarised): 8.3 min on 8 vCPUs (Intel Xeon).", "Together these used 70 vCPU-minutes."]}}